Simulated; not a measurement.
{"formula": "PdIn", "space_group": "Pm-3m", "property": "sound speeds, the Debye temperature, and rough estimates of the thermal conductivity", "method": {"name": "Christoffel's equation for sound, starting from the crystal as relaxed in vdW-DF2", "program": "VASP 6.6.1", "run_in": "vdW-DF2", "by_quantity": ["Debye temperature, longitudinal speed of sound, transverse speed of sound: vdW-DF2, from the elastic constants"], "in_general": "The elastic constants, from strained cells in the ground state's own method, give the speeds and the Debye temperature. Cahill's model gives the conductivity of a glass, and Slack's formula a rough one for the crystal, with no scattering calculated and the anharmonicity guessed from Poisson's ratio. In our test on 51 measured crystals, with r²SCAN's elastic constants, Slack's was typically off by a factor of 2.6, either way. The ground state's own program gives the stresses. Our own scripts fit the elastic constants to them, and apply the published formulas."}, "values": {"longitudinal_sound_speed_of_a_polycrystal_in_km/s": 3.19, "shear_sound_speed_of_a_polycrystal_in_km/s": 1.25, "Debye_mean_of_the_sound_speeds_in_km/s": 1.42, "highest_sound_speed_in_any_direction_in_km/s": 3.26, "lowest_sound_speed_in_any_direction_in_km/s": 1.07, "acoustic_impedance_of_a_polycrystal_in_MRayl": 28.8, "Debye_temperature_from_the_elastic_constants_in_K": 154, "least_lattice_thermal_conductivity_at_300_K_by_Cahill's_model_in_W/(m_K)": 0.41, "lattice_thermal_conductivity_at_300_K_by_Slack's_formula_in_W/(m_K)": null}, "structure": {"cell": {"a": 3.439}, "sites": [["Pd", "1a", 0, 0, 0], ["In", "1b", 0.5, 0.5, 0.5]], "relaxed_in": "vdW-DF2", "starting_structure": "a calculated one from the Materials Project"}, "notes_on_the_results": {"notes": ["Sound, from the elastic constants by VASP's vdW-DF2: in a polycrystal 3.19 km/s lengthwise and 1.25 in shear, from a bulk modulus of 72.9 GPa, a shear modulus of 14.2 GPa and a density of 9.03 g/cm³. Its acoustic impedance is 28.8 MRayl.", "The three waves' speeds in km/s are 3.10, 1.39 and 1.39 along a. Over all directions they range from 1.07 to 3.26.", "Debye temperature: 154 K, from a mean speed of 1.42 km/s, which is over the single crystal's directions and weights the slowest waves most.", "Cahill's model gives 0.41 W/(m K) at 300 K for the conductivity that its lattice would have as a glass, which is roughly the least that it could have.", "In vdW-DF2 it is a metal, whose electrons carry and scatter heat, so Slack's estimate is left out."]}, "run_times": {"this_calculation": ["The learned potential PET-OMat, finite-difference Hessian to precondition DFT's relaxation, 2 runs (2 atoms): 1 to 2 s each on 4 vCPUs (Intel Xeon).", "VASP, vdW-DF2 relaxation in a fixed cell for the elastic constants, 2 runs (2 atoms, 24×24×24 k-mesh, 1 step): 3.8 to 5.2 min each on 16 vCPUs.", "Together these used 2.4 vCPU-hours."]}}